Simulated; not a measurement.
{"formula": "Ba8Sb4OF2", "space_group": "I4/mmm", "property": "dielectric response", "method": {"name": "r²SCAN perturbation theory for the field, and r²SCAN+rVV10 finite displacements for the vibrations, at 0 K", "program": "dft", "known_error": "In our tests against measurements, in r²SCAN, electronic permittivities of main-group and closed-shell compounds were typically 4% too high (65 crystals)."}, "notes": ["In our tests on crystals that have gaps under 1.5 eV and no Pb or Bi, the electronic permittivity was up to 40% off.", "The indices and the reflectance, at normal incidence, hold well below the gap and above the vibrations, and the polarisability is by Clausius and Mossotti's relation. A single permittivity is a mean over directions, and the single index and the reflectance follow from the mean electronic permittivity. The principal indices are listed lowest first, and the birefringence is their spread.", "Tensors have x along a and y in the plane of a and b, and a Born tensor is that of the atom at its site's listed position, with a row for each direction of the field. An element's sites are numbered in the structure's order.", "The listed frequencies are harmonic, at Γ and transverse, with each degenerate set given once, and a negative one is imaginary. Stability away from Γ wasn't calculated.", "The values leave out spin–orbit coupling.", "The remaining notes are on the crystal's structure and ground state.", "Without spin–orbit coupling, a narrow gap in r²SCAN+rVV10 of a compound of Sb, Te, Hg or Tl can be too wide as well as too narrow.", "With spin–orbit coupling a gap in r²SCAN+rVV10 is usually too narrow, so it needn't be nearer the real one than the gap without."], "caution": "Some of these results are doubtful; see the notes after them.", "values": {"static_permittivity": null, "electronic_permittivity": 7.46, "ionic_permittivity": null, "refractive_index": 2.73, "principal_refractive_indices": [2.643, 2.774, 2.774], "birefringence": 0.132, "reflectance_below_the_gap": 0.215, "electronic_polarisability_Å3_per_formula_unit": 83.1, "static_permittivity_tensor": null, "electronic_permittivity_tensor": [[7.7, 0, 0], [0, 7.7, 0], [0, 0, 6.98]], "born_charges_e": [{"site": "Ba1", "mean": 2.53, "tensor": [[2.71, 0, 0], [0, 2.79, 0], [0, 0, 2.09]]}, {"site": "Ba2", "mean": 2.67, "tensor": [[2.58, 0, 0], [0, 2.58, 0], [0, 0, 2.85]]}, {"site": "Ba3", "mean": 2.55, "tensor": [[2.61, 0, 0], [0, 2.61, 0], [0, 0, 2.44]]}, {"site": "Ba4", "mean": 2.63, "tensor": [[2.66, 0, 0], [0, 2.66, 0], [0, 0, 2.58]]}, {"site": "Sb1", "mean": -3.23, "tensor": [[-3.23, 0, 0], [0, -3.23, 0], [0, 0, -3.24]]}, {"site": "Sb2", "mean": -3.5, "tensor": [[-3.62, 0, 0], [0, -3.62, 0], [0, 0, -3.27]]}, {"site": "O", "mean": -3.1, "tensor": [[-3.52, 0, 0], [0, -3.52, 0], [0, 0, -2.27]]}, {"site": "F", "mean": -2.1, "tensor": [[-2.0, 0, 0], [0, -2.0, 0], [0, 0, -2.32]]}], "infrared_active_frequencies_cm-1": [-88, 25, 54, 60, 64, 76, 80, 100, 103, 104, 131, 151, 191, 229, 277], "permittivity_that_each_adds": null, "other_optical_frequencies_cm-1": [36, 44, 53, 54, 66, 71, 83, 93, 106, 107, 135, 197, 259], "highest_polar_longitudinal_frequency_cm-1": 291}, "structure": {"cell": {"a": 5.191, "c": 37.855}, "sites": [["Ba", "4c", 0, 0.5, 0], ["Ba", "4d", 0, 0.5, 0.25], ["Ba", "4e", 0, 0, 0.0841], ["Ba", "4e", 0, 0, 0.3411], ["Sb", "4e", 0, 0, 0.179], ["Sb", "4e", 0, 0, 0.4333], ["O", "2a", 0, 0, 0], ["F", "4e", 0, 0, 0.2718]], "relaxed_in": "r²SCAN+rVV10", "starting_structure": "a calculated one, made by putting other elements into a structure from the Materials Project or the Crystallography Open Database and relaxing it with the learned potential PET-OMat"}, "ground_state": {"method": "r²SCAN+rVV10", "program": "dft", "energy_above_hull_meV_per_atom": 7, "magnetic_order": "none"}, "notes_on_the_results": {"notes": ["The least direct gap is only 0.65 eV in r²SCAN+rVV10, whose gaps are usually too narrow, so the electronic permittivity and the figures that grow with it may be too large. In our tests r²SCAN's ε∞ was 7% above measurement in GaAs, but 29% in Cu₂O, whose band edge has d states.", "The static permittivity is too unsure to count as a result. A vibration at Γ is imaginary, at 88i cm⁻¹, so in r²SCAN+rVV10 the crystal would distort, unless zero-point motion or heat holds it. The ions' response holds only at a minimum. Moving the atoms along the vibration at 88i cm⁻¹ would lower the space group to I4mm. From the electrons and the real vibrations alone, the static permittivity would be 23.1 in the plane of a and b and 13.4 along c, with a mean of 19.9. That leaves out a polar vibration that came out imaginary or at zero, so a real crystal's value may be far higher for a field along that vibration's dipole.", "The lowest optical vibration's kinetic energy is 68% O and 30% Ba, and the highest one's 94% F.", "By site, the lowest vibration's kinetic energy is 68% O and 21% Ba3.", "The structure's symmetry forbids piezoelectricity."]}, "run_times": {"this_property": ["r²SCAN+rVV10 finite-difference Γ-point phonons with their ground state (15 atoms, 81 k-points): 90 s on 16 vCPUs (AMD EPYC).", "r²SCAN DFPT permittivity and Born charges with their ground state (15 atoms, 81 k-points, further k-points of its own for the field's response): 88 s on 16 vCPUs (AMD EPYC).", "Together these used 47 vCPU-minutes."]}}